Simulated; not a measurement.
{"formula": "Cs3LiCe2Te6", "space_group": "C2/m", "property": "orbital make-up of the electronic states", "method": {"name": "r²SCAN+rVV10, with Löwdin's projections of the states", "program": "our DFT code", "known_error": "In our tests on 61 crystals, our DFT code and VASP agreed within 0.05 eV on a centre and 1 point on a share nine times in ten, but another choice of orbitals often changes a share by 10 to 60% of itself, and typically moves a centre by 0.1 eV, or by 0.3 for an early metal's d and 0.7 for a metal's p."}, "notes": ["Our DFT code projects the states on free atoms' orbitals, made orthogonal by Löwdin's method, and our own script averages over energy, so counts and shares are approximate.", "A shell's centre is the mean energy of the middle 80% of its filled states, over all its element's atoms, and its marks are the means around their 10% and 90% points. Its count includes its share of the bonds, so a formally empty shell has one too.", "Energies are from the valence-band top, and states are counted down to −12 eV, or −17 for Cs 5p, Ce 5d, Te 5s and Te 5p. A shell may have gaps between its marks, so its centre is a mean and needn't be a level. Weight in a distant band can pull a mark far out, and the centre too.", "The shares of the highest filled and the lowest empty state are means over any states that are degenerate with them. Those within 0.3 eV can differ, since a flatter band nearby can outweigh that state.", "The rest of the states lies in shells that aren't named, such as most elements' outer s, or in no orbital, as between the atoms. Most metals' empty p shells aren't projected on, so their neighbours' counts and shares take in part of that weight.", "The empty d shell of Cs isn't projected on, so the other atoms' shares take in part of that weight.", "The d shell of Ce is wide enough to take in part of the neighbours' states, so its weight in the filled states can be too high.", "These states are calculated without spin–orbit coupling, which would split Ce 4f, Cs 5p and Te 5p.", "The remaining notes are on the crystal's structure and ground state.", "r²SCAN leaves the 4f electron of trivalent Ce at the Fermi level, which can make an insulator a metal. A partly filled 4f shell has several states in r²SCAN, and a calculation can end in one that is up to 0.1 eV per atom above the lowest.", "Without spin–orbit coupling, a narrow gap in r²SCAN+rVV10 of a compound of Sb, Te, Hg or Tl can be too wide as well as too narrow.", "With spin–orbit coupling a gap in r²SCAN+rVV10 is usually too narrow, so it needn't be nearer the real one than the gap without."], "caution": "The crystal's structure or ground state is in some doubt; see the notes after the results.", "values": {"filled_shells": {"Cs 5p": {"electrons_per_atom": 6.0, "centre_eV": -8.29, "lower_mark_eV": -8.8, "upper_mark_eV": -8.1}, "Ce 5d": {"electrons_per_atom": 2.1, "centre_eV": null, "lower_mark_eV": null, "upper_mark_eV": -0.7}, "Ce 4f": {"electrons_per_atom": 1.0, "centre_eV": -0.37, "lower_mark_eV": -1.0, "upper_mark_eV": -0.1}, "Te 5s": {"electrons_per_atom": 1.7, "centre_eV": -9.61, "lower_mark_eV": -10.0, "upper_mark_eV": -8.7}, "Te 5p": {"electrons_per_atom": 4.7, "centre_eV": -1.05, "lower_mark_eV": -2.0, "upper_mark_eV": -0.2}}, "shares_within_0.3_eV_of_the_valence_band_top_percent": {"Te 5p": 79, "Ce 4f": 16, "Ce 5d": 2, "the rest": 3}, "shares_within_0.3_eV_of_the_conduction_band_bottom_percent": {"Ce 4f": 96, "Te 5p": 2, "Ce 5d": 1, "the rest": 1}, "shares_of_the_highest_filled_state_percent": {"Te 5p": 77, "Ce 4f": 20, "Ce 5d": 1, "the rest": 2}, "shares_of_the_lowest_empty_state_percent": {"Ce 4f": 100}}, "structure": {"cell": {"a": 7.911, "b": 13.715, "c": 9.153, "beta": 106.57}, "sites": [["Cs", "2a", 0, 0, 0], ["Cs", "4g", 0, 0.34, 0], ["Li", "2d", 0, 0.5, 0.5], ["Ce", "4h", 0, 0.1672, 0.5], ["Te", "4i", 0.2216, 0, 0.6858], ["Te", "8j", 0.235, 0.3284, 0.6911]], "relaxed_in": "r²SCAN+rVV10", "starting_structure": "a calculated one from the Alexandria database"}, "ground_state": {"method": "r²SCAN+rVV10", "program": "our DFT code", "energy_above_hull_meV_per_atom": 89, "magnetic_order": "none"}, "notes_on_the_results": {"notes": ["Part of Ce 5d lies far down, among the s bands, which pull its lower mark down to −8.6 eV, and can pull its centre too, which comes out at −2.06 eV, so neither is given as a value.", "The highest energy at which Cs 5p holds most of the states is −7.86 eV, and the next band begins 5.40 eV above that.", "The remaining notes are on the crystal's structure and ground state.", "Its Ce comes out tetravalent, with no moment, which is doubtful in a compound without N, O, F or Cl: in our tests Ce was trivalent in all 30 such compounds that had a gap and a measured structure, though most of their formulas ask for that. So the real crystal, if it exists, may have moments on Ce, and then a narrower gap or none, whatever the method's usual error."]}, "run_times": {"this_property": ["Our DFT code, r²SCAN+rVV10 single point with density of states (12 atoms, 100 k-points, 567-point k-mesh for the density of states): 2.0 min on 16 vCPUs (Intel Xeon)."]}}